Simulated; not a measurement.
{"title": "A matched pair for the selective deposition of Ru: Ru(C₆H₆)(chd), with no inhibitor, on oxidised Mo and on SiO₂", "precursor": "Ru(C₆H₆)(chd) [(benzene)(1,3-cyclohexadiene)ruthenium]", "co-reactant": "H₂ [hydrogen]", "series": ["Selective deposition: Ru(C₆H₆)(chd) [(benzene)(1,3-cyclohexadiene)ruthenium], with no inhibitor, on two surfaces. The first is each member in turn, and the second is amorphous SiO₂ with 4.1 OH per nm²", "Selective deposition: each precursor, with no inhibitor, on two surfaces. The first is amorphous MoO₃ with 4.1 OH per nm² (a model of molybdenum's native oxide), and the second is amorphous SiO₂ with 4.1 OH per nm²"], "method": "Plane-wave PAW DFT, on periodic slabs. Learned potentials quenched any glass and proposed the poses and paths, and r²SCAN+rVV10 refined the lowest, so it gives the structures, bond lengths and charges. The other functionals' energies are single points on those structures, with hybrids only where the slab has a gap. A lower pose or path may exist, and only a few sorts of first reaction were searched.", "known_errors": "Such calculations failed our test of whether they predict a measured selectivity. A kinetic rule, which we fixed beforehand, turned their energies into a call of growth on one surface, on the other, or with no selectivity. It was right for 22 of 50 published cases (44%), where always saying “no selectivity” is right for 25. Of the 25 selective cases it got 6 and had 3 backwards, and it called 9 of the other 25 selective. Where all the functionals agreed it was right for 19 of 38. On 24 further cases it got 11, as does that same guess. This tests the slabs, the energies and that rule together, and says nothing of any one energy's accuracy. The simpler comparisons of rates that are given here weren't tested themselves, and neither they nor the methods' agreement should be read as a forecast of whether or where a film grows. Each surface is one small, ideal patch, which is taken to stay as it is. A rate is that of the most reactive site that was found, however scarce, so a face with few such sites can seem as reactive as one with many. Steps, grain boundaries, dirt, later reactions, the precursor's decomposition in the gas and the growth of nuclei are left out, so a ratio of first steps' rates isn't a film's selectivity. This method's transition states missed our check against measurements: r²SCAN+rVV10 put 18 of 19, mostly of small molecules on silicon and metals, lower against the gas than experiments do, and was off by 0.38 eV on average (76% of their mean size, or 3.7 decades in a rate at 250 °C), and rev-vdW-DF2 by 0.30 eV (59%). A second check judged r²SCAN+rVV10's mean errors by pass marks that we fixed beforehand. Its measurements are mostly of small molecules, and its desorptions mostly of weakly bound ones, near 200 K. The 55 free-energy barriers to desorption from metals were 22% off, mostly too high, which passes, but is no better than guessing one value for all (rev-vdW-DF2 was 30% off, mostly too low, and misses). Without Au and Ag r²SCAN+rVV10's error is 32%, which would miss. The 31 on bare oxides and graphite were 18% off, which passes (rev-vdW-DF2 was 29% off, and misses). The 20 prefactors of desorption were 1.5 decades off, mostly too high, which only just passes, but is no better than guessing one value for all. The 16 free-energy barriers to a first reaction on metals were 26% off, mostly too low, which misses (rev-vdW-DF2 was 26% off, mostly too low, and misses). The 14 free-energy barriers to a layer's decomposition on metals were 51% off, mostly too high, which misses, and is no better than guessing one value for all (rev-vdW-DF2 was 50% off, and misses). The worst was four times too high, in a perfect layer that left its fragments no free site, and 3 more layers gave no value. The 10 chances that a precursor reacts at a collision were 4.2 decades off, too high in 8, which misses, and is no better than guessing one value for all (rev-vdW-DF2 was 4.0 decades off, too high in 8, and misses). About half of those references are our estimates from the dose that saturates a face, whereas the calculation is for its best site. The 12 chances that H₂ or CH₄ reacts at a collision with a metal were 1.6 decades off, too high in 12, which passes (rev-vdW-DF2 was 1.0 decades off, too high in 10, and passes). The 43 full layers' densities were 27% off, which misses. On metals the outcome was right for 42 of 43 molecules that react on heating, and 18 of 27 that leave whole, which misses. Another 5 of its slowest cases hadn't ended. No rate was checked for a precursor of Mo, Ru or Hf, on a native oxide, or for any precursor on a layer. The SiO₂ slab isn't in its lowest form. The values here count from the slab as it was prepared, unless they say otherwise.", "definitions": "Energies are electronic ones, in eV, with no zero-point term. A binding energy, a top and a reaction energy count from the surface and the molecule apart, and are negative where they lie lower. A reaction's top is its highest saddle, or what stands in for one, and its products may lie higher still. Its barrier is that top above the whole molecule's bound state, as it's given. No barrier was searched between that state and the gas or a path's start, so the desorption barrier is taken as the binding's size. A reaction's values are those of the site where its path was followed, and its product may lie lower at another. A table of the fastest reaction's rates takes each method's own fastest at each temperature. A star marks what is bound to the surface, and ·H a molecule or ligand that has taken up a hydrogen.", "rates": {"about": "Rates are by transition-state theory, from each named method's energies on r²SCAN+rVV10's structures, with a value for each temperature. The spread is the range of the methods' logarithms. rev-vdW-DF2 and optB88-vdW are close kin, so their agreement shows little. Gases are ideal, with their translation, rigid rotation, symmetry number and spin. Calculated vibrations are r²SCAN+rVV10's harmonic ones, of the whole molecule and of the surface's light atoms that it engages. A small imaginary one counts as real, and any under 50 cm⁻¹ is raised to that. Estimated vibrations come from a rule of ours, which turns a gas's rigid motions into soft vibrations and is fitted to calculated ones, so their prefactors are only typical ones. On 919 calculated states, most of them outside that fit, it misses the free energy's thermal part by 12% on average (about 13-fold in a rate at 280 °C), and by far more with bulky ligands, so it's shifted to match a like calculated state where there is one. Where H₂ meets a precursor's fragment, the estimate for a top or an added product is instead the median of the like calculated ones, which misses those by 7% on average. Every site is taken to cover 0.2 nm², to match the calculated one, to ignore its neighbours and to trap each molecule that strikes it while it's empty. Desorption follows from that by detailed balance. “At once” marks a constant over kT/h, about 10¹³ s⁻¹, where this theory fails and no spread is given. A reaction's rate is how fast an unreacted site is converted for good, if that were its only reaction. A product can fall back until its by-product leaves, or until a further step uses it up, which is assumed to take a second. Only the time that a site spends unreacted is counted, so a rate can exceed that step's. The rate includes the wait for a molecule, so it can't exceed the collisions, and methods that all reach that limit may still differ on the barrier. Tunnelling, other conformers and a weakly bound molecule's free gliding are left out, so the spread isn't the whole error. These are single steps on an ideal face, and not rates of growth.", "celsius": [150, 250, 350], "pressures_Pa": {"co-reactant": 100}}, "surfaces": {"oxidised Mo": {"is": "amorphous MoO₃ with 4.1 OH per nm² (a model of molybdenum's native oxide)", "note": "This is one patch of 1.5 nm² of one glass, whose sites differ from each other and from other patches'. It has a hollow about 5 Å deep. All of its Mo is Mo(VI), where a real native oxide has lower oxides and the metal beneath it, which can take or give electrons.", "slab's_band_edges_from_the_vacuum_eV": {"r²SCAN+rVV10": {"highest_filled": -8.36, "lowest_empty": -6.07}, "HSE06-D3(BJ)": {"highest_filled": -9.15, "lowest_empty": -5.84}}}, "SiO₂": {"is": "amorphous SiO₂ with 4.1 OH per nm²", "note": "This is one patch of 1.5 nm² of one glass, whose sites differ from each other and from other patches'. It has strained small rings, and hollows about 5 Å deep.", "slab's_band_edges_from_the_vacuum_eV": {"r²SCAN+rVV10": {"highest_filled": -8.15, "lowest_empty": -1.93}, "HSE06-D3(BJ)": {"highest_filled": -9.09, "lowest_empty": -1.75}}}}, "precursor_on_the_clean_surfaces": {"oxidised Mo": {"doubts": ["Some of these results are doubtful; see the notes after them."], "whole_molecule": {"held_by": "its charge, as an ion, with no bond or hydrogen bond, going by distances", "shortest_distances_Å": {"its H to the face's Mo": 3.07}, "its_most_stretched_bond": "Ru–C, by 3%", "bader_charge_of_the_bound_molecule_e": 0.97, "binding_energy_eV": {"r²SCAN+rVV10": -1.96, "rev-vdW-DF2": -1.55, "optB88-vdW": -1.98, "HSE06-D3(BJ)": -2.21, "spread": "0.66 eV (34%)"}, "vibrations": "calculated", "desorption": {"log10_prefactor_per_second_at_250_C": 16.7, "log10_rate_constant_per_second": {"r²SCAN+rVV10": [-4.8, -0.6, 2.1], "rev-vdW-DF2": [0.1, 3.3, 5.4], "optB88-vdW": [-5.0, -0.9, 1.9], "HSE06-D3(BJ)": [-3.1, 0.1]}}}, "fastest_reaction_by_r²SCAN+rVV10_at_250_C": {"equation": "O–H* + Ru(C₆H₆)(chd) → O–Ru(C₆H₆)(chd·H)*", "doubts": ["Some of these results are doubtful; see the notes after them."], "sort": "addition of the face's O–H to its chd ligand and its Ru", "lengths_at_its_top_Å": {"O–H, parting": 1.31, "H–C, forming": 1.49, "Ru–O, forming": 2.13}, "bader_charge_of_the_gas's_atoms_at_its_end_e": 0.89, "vibrations": "calculated and estimated", "log10_prefactor_per_second_at_250_C": 10.9, "notes_on_the_results": {"doubts": ["A constrained structure stands in for its transition state, so its rate is rough."]}}, "note_on_the_rates": "They take the molecule to wait as the bound ion, whose coverage isn't known. An empty site's rate, which is an upper limit, has a log10 of -1.0 at 250 °C in r²SCAN+rVV10.", "other_reactions": [{"equation": "Ru(C₆H₆)(chd) → C₁₂H₁₃Ru* + H*, by C–H scission", "notes_on_the_results": {"doubts": ["At 250 °C its product mostly falls back."]}}, {"equation": "Ru(C₆H₆)(chd) → Ru(C₆H₆)* + chd", "doubts": ["Some of these results are doubtful; see the notes after them."], "r²SCAN+rVV10": {"reaction_energy_with_the_by_product_in_the_gas_eV": -0.65}, "notes_on_the_results": {"doubts": ["Its top is a constrained structure, and no saddle."]}}, {"equation": "O–H* + Ru(C₆H₆)(chd) → O–Ru(chd)(C₆H₆·H)*", "doubts": ["Some of these results are doubtful; see the notes after them."], "notes_on_the_results": {"doubts": ["Its top is a constrained structure, and no saddle."]}}], "notes_on_the_results": {"doubts": ["In r²SCAN+rVV10 both the bound molecule and the face have gained spin, so an electron has probably moved between them, and the binding includes that.", "The bound molecule is an ion, with a Bader charge of +1.0 e and no bond to the face.", "D3's coefficients for Mo switch near these structures, by a step of about 0.18 eV for each such atom, so HSE06-D3(BJ)'s values are less sure."]}}, "SiO₂": {"cell": "1.45 nm², 101 atoms before the gas, 1×1 k-points and 540 eV", "whole_molecule": {"held_by": "no bond or hydrogen bond, going by distances", "shortest_distances_Å": {"its C to the face's H": 2.11}, "bader_charge_of_the_bound_molecule_e": 0.08, "binding_energy_eV": {"r²SCAN+rVV10": -1.08, "rev-vdW-DF2": -0.96, "optB88-vdW": -1.28, "HSE06-D3(BJ)": -1.19, "ωB97M-V": -1.16, "spread": "0.32 eV (30%)"}, "vibrations": "calculated", "desorption": {"log10_prefactor_per_second_at_250_C": 17.9, "log10_rate_constant_per_second": {"r²SCAN+rVV10": [6.6, 8.8, 10.2], "rev-vdW-DF2": [8.0, 9.9, 11.2], "optB88-vdW": [6.8], "HSE06-D3(BJ)": [5.3, 7.7, 9.3], "ωB97M-V": [5.6, 8.0, 9.6]}}}, "fastest_reaction_by_r²SCAN+rVV10_at_250_C": {"equation": "O–H* + Ru(C₆H₆)(chd) → O–Ru(C₆H₆)(chd·H)*", "doubts": ["Its top is the highest structure on the lowest way through all that DFT's search calculated, and may be no true saddle.", "Some of these results are doubtful; see the notes after them."], "sort": "addition of the face's O–H to its chd ligand and its Ru", "lengths_at_its_top_Å": {"O–H, parting": 1.34, "H–C, forming": 1.45, "Ru–O, forming": 3.23}, "bader_charge_of_the_gas's_atoms_at_its_end_e": 0.79, "vibrations": "calculated", "log10_prefactor_per_second_at_250_C": 12.4, "notes_on_the_results": {"doubts": ["An approximate top stands in for its transition state, so its rate is rough. By r²SCAN+rVV10 at 250 °C its product mostly falls back, so its rate rests on the assumed further step, and would be higher if that is quicker."]}}, "other_reactions": [{"equation": "O–H* + Ru(C₆H₆)(chd) → O–Ru(chd)(C₆H₆·H)*", "doubts": ["Some of these results are doubtful; see the notes after them."], "notes_on_the_results": {"doubts": ["At 250 °C its product mostly falls back.", "Another proposed path, which might be lower, came to nothing in DFT.", "A path with a saddle 0.33 eV lower was passed over, for its poorer product or its other stages.", "Its reaction energy is that of a lower form of the product, to which no way was calculated."]}}, {"equation": "Ru(C₆H₆)(chd) → Ru(C₆H₆)* + chd, with further changes of bonds", "doubts": ["Its rate, and any one energy for its whole equation, let the by-product leave as the product takes its settled form, which has more bonds to the face. No barrier to that was searched for, so the rate is an upper limit."], "r²SCAN+rVV10": {"reaction_energy_with_the_by_product_in_the_gas_eV": 1.05}, "notes_on_the_results": {"doubts": ["Bonds other than its own changed too, and the energies include that."]}}]}}, "co_reactant_on_the_clean_surface": {"oxidised Mo": {"doubts": ["Some of these results are doubtful; see the notes after them."], "whole_molecule": {"held_by": "no bond or hydrogen bond, going by distances", "shortest_distances_Å": {"its H to the face's H": 2.06}, "bader_charge_of_the_bound_molecule_e": 0.01, "binding_energy_eV": {"optB88-vdW": -0.14, "HSE06-D3(BJ)": -0.16}, "vibrations": "calculated", "desorption": {"log10_rate_constant_per_second": {"r²SCAN+rVV10": ["at once", "at once", "at once"], "rev-vdW-DF2": ["at once", "at once", "at once"], "optB88-vdW": [12.8, 12.9, 13.0], "HSE06-D3(BJ)": [12.6, 12.7, 12.8], "ωB97M-V": ["at once", "at once", 13.1]}}}, "fastest_reaction_by_r²SCAN+rVV10_at_250_C": {"equation": "OH* + H₂ → H* + H₂O", "doubts": ["Its top is the highest structure on the lowest way through all that DFT's search calculated, and may be no true saddle.", "Some of these results are doubtful; see the notes after them."], "sort": "condensation of its H–H with the face's O–H group", "lengths_at_its_top_Å": {"H–H, parting": 1.04, "H–O, forming": 1.22, "Mo–H, forming": 2.0}, "barrier_eV": {"r²SCAN+rVV10": 1.15, "rev-vdW-DF2": 1.14, "optB88-vdW": 1.17, "HSE06-D3(BJ)": 1.1, "ωB97M-V": 1.41, "spread": "0.31 eV (27%)"}, "top_eV": {"r²SCAN+rVV10": 1.03, "rev-vdW-DF2": 1.02, "optB88-vdW": 1.03, "HSE06-D3(BJ)": 0.94, "ωB97M-V": 1.29, "spread": "0.35 eV (34%)"}, "reaction_energy_with_the_by_product_in_the_gas_eV": {"r²SCAN+rVV10": 1.98, "rev-vdW-DF2": 1.87, "optB88-vdW": 1.92, "HSE06-D3(BJ)": 1.58, "ωB97M-V": 1.69, "spread": "0.40 eV (20%)"}, "desorption_barrier_of_the_by_product_eV": {"r²SCAN+rVV10": 1.81, "rev-vdW-DF2": 1.64, "optB88-vdW": 1.67, "HSE06-D3(BJ)": 1.67}, "vibrations": "calculated", "log10_prefactor_per_second_at_250_C": 10.7, "notes_on_the_results": {"doubts": ["An approximate top stands in for its transition state, so its rate is rough."]}}, "log10_rate_of_the_fastest_reaction_per_site_per_second": {"rev-vdW-DF2": [-14.7, -11.6], "optB88-vdW": [-15.0, -12.1, -9.0], "HSE06-D3(BJ)": [-11.1, -8.8, -6.3], "ωB97M-V": [-13.1, -7.5]}, "other_reactions": [{"equation": "H₂ → H* + H*", "doubts": ["Some of these results are doubtful; see the notes after them."], "r²SCAN+rVV10": {"top_eV": 1.52, "reaction_energy_eV": 1.02}, "notes_on_the_results": {"doubts": ["At 250 °C its product mostly falls back.", "Its reaction energy is that of a lower form of the product, to which no way was calculated."]}}], "notes_on_the_results": {"doubts": ["D3's coefficients for Mo switch near these structures, by a step of about 0.18 eV for each such atom, so HSE06-D3(BJ)'s values are less sure."]}}}, "co_reactant_on_what_the_precursor_leaves_at_250_C": {"oxidised Mo": {"doubts": ["Some of these results are doubtful; see the notes after them."], "whole_molecule": {"held_by": "no bond or hydrogen bond, going by distances", "shortest_distances_Å": {"its H to the face's H": 2.04}, "bader_charge_of_the_bound_molecule_e": 0.01, "binding_energy_eV": {"r²SCAN+rVV10": -0.13, "rev-vdW-DF2": -0.13, "optB88-vdW": -0.16, "HSE06-D3(BJ)": -0.17, "spread": "0.04 eV (31%)"}, "vibrations": "calculated", "desorption": {"log10_rate_constant_per_second": {"r²SCAN+rVV10": ["at once", "at once", "at once"], "rev-vdW-DF2": ["at once", "at once", "at once"], "optB88-vdW": [12.9, 13.0, "at once"], "HSE06-D3(BJ)": [12.8, 12.9, 13.0]}}}, "fastest_reaction_by_r²SCAN+rVV10_at_250_C": {"equation": "Ru(C₆H₆)(chd·H)* + H₂ → Ru(chd·H)(H₂)* + C₆H₆", "doubts": ["Some of these results are doubtful; see the notes after them."], "sort": "displacement of the fragment's C₆H₆", "lengths_at_its_top_Å": {"Ru–C, parting": 2.22, "Ru–H, forming": 1.98}, "barrier_eV": {"r²SCAN+rVV10": 1.06, "rev-vdW-DF2": 1.04, "optB88-vdW": 1.05, "HSE06-D3(BJ)": 1.11, "spread": "0.07 eV (7%)"}, "reaction_energy_with_the_by_product_in_the_gas_eV": {"r²SCAN+rVV10": 0.86, "rev-vdW-DF2": 0.82, "optB88-vdW": 0.87, "HSE06-D3(BJ)": 1.3, "spread": "0.48 eV (56%)"}, "vibrations": "calculated and estimated", "log10_prefactor_per_second_at_250_C": 12.0, "notes_on_the_results": {"doubts": ["An approximate top stands in for its transition state, so its rate is rough.", "Its saddle is DFT's version of a proposed path's top, and wasn't joined to the reactants and the product, so a higher one may lie on the way.", "Its top has no imaginary vibration among the atoms that were moved, so it's very flat, or needs more of the face to move."]}}, "other_reactions": [{"equation": "Ru(C₆H₆)(chd·H)* + H₂ → RuH(C₆H₆)* + chd·H₂", "r²SCAN+rVV10": {"reaction_energy_with_the_by_product_in_the_gas_eV": 0.32}}], "notes_on_the_results": {"doubts": ["D3's coefficients for Mo switch near these structures, by a step of about 0.18 eV for each such atom, so HSE06-D3(BJ)'s values are less sure."]}}}, "comparison": {"about": "These are calculated steps on ideal slabs, and no forecast of whether or where a film grows, even where the methods agree. A rule that we built on such steps called 22 of 50 published cases of selective deposition rightly (44%), where always saying “no selectivity” gets 25. What follows comes from the same states as the rates above. The precursor's uptake is how often an empty site gains it for at least a second. Where the bound molecule stays that long, every collision is assumed to count, less any that a calculated saddle before that state turns back. Otherwise it's the collisions times the chance of its likeliest reaction that leaves its central atom there. It has a range where a product can fall back or carry that atom off, or where the whole molecule, if it ignored its neighbours, would fill most sites but leaves within a second, as the further step that uses that state up takes a second or no time. Where r²SCAN+rVV10 has a by-product leave within that second, its calculated exit is the further step, and gives no range.", "log10_of_the_precursor's_uptake_on_oxidised Mo_over_that_on_SiO₂": {"r²SCAN+rVV10": ["0.0 to 4.2", "0.0 to 7.1", "-6.0 to 9.0"], "rev-vdW-DF2": ["-7.8 to 6.0", "-7.4 to 8.6", "-8.1 to 4.3"], "optB88-vdW": ["0.0 to 1.1", "0.0 to 4.5", "-4.6 to 6.9"], "HSE06-D3(BJ)": ["0.0 to 4.7", "0.0 to 7.5", "-6.3 to 9.4"], "spread": [5.1]}, "at_250_C": "By r²SCAN+rVV10, on oxidised Mo the precursor binds by 2.0 eV and stays, and is assumed to be taken up at every collision, which is an upper limit, as any barrier on its way in is left out. On oxidised Mo it has no bond, and is held only as an ion (+1.0 e), so that binding probably weakens as more arrive. On SiO₂ the precursor is taken up by reacting (O–H* + Ru(C₆H₆)(chd) → O–Ru(C₆H₆)(chd·H)*), at very roughly 10^-3 s⁻¹, or at very roughly 10^4 s⁻¹ if that product, which can fall back, is used up at once. On SiO₂ the top is approximate, so the rate is rough. On SiO₂ that reaction may have an easier way than the one that is given, so the rate may be too low. Its calculated uptake is left undecided between the two by all 4 methods."}, "run_times": {"about": "Measured hours of all the calculations that this pair draws on, most of which other records share. A card is a GPU.", "programs": ["dft", "dft", "PET-MAD-S 1.6.0", "dft-python", "simple-dftd3 1.7"], "r²SCAN+rVV10": {"core_hours": 2085.18, "card_hours": 0.15}, "rev-vdW-DF2": {"core_hours": 52.31}, "optB88-vdW": {"core_hours": 43.85}, "HSE06-D3(BJ)": {"core_hours": 166.76, "card_hours": 0.2}, "ωB97M-V": {"core_hours": 101.68, "card_hours": 0.41}, "searches, and other runs": {"core_hours": 599.46, "card_hours": 0.58}}}